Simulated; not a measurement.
{"formula": "C8H8O2", "space_group": "P2_1/c", "property": "point defect", "of": {"defect": "O vacancy", "site": ["O", "4e", 0.1147, 0.0512, 0.872]}, "method": {"name": "r²SCAN+rVV10 supercell at one k-point, searched from several starting structures in PBEsol, corrected for its size, and set against HSE06's band edges", "program": "VASP 6.6.1, with our DFT code for the band edges and the permittivity, and pydefect 0.10.1 for the correction", "known_error": "Seven anion vacancies' levels were 0.6 eV from measured ones on average; formation energies were 0.5 eV off for Schottky and Frenkel pairs, nearly all in halides, and a like calculation of neutral oxygen vacancies was 0.8 eV off."}, "notes": ["Charges from +2 to −2 were calculated, in a supercell of 144 atoms whose images lie 11.1 Å apart. There, at one mean-value k-point, away from Γ, VASP relaxed eight defect structures with PBEsol, and then, with r²SCAN+rVV10, the best at each charge that the defect held. A relaxation stops, often at its first step in the second functional, once it is predicted to gain under 4 meV more in the first or 8 meV in the second, and that gain is counted. One that runs out of steps may have up to 50 meV left. The size correction (after Kumagai and Oba) uses a static permittivity of 2.7 to 4.7 by axis.", "The remaining notes are on the crystal's structure and ground state.", "In a crystal of molecules, the gap in r²SCAN+rVV10 was typically 35 to 45% narrower than by G₀W₀ in our tests."], "caution": "Some of these results are doubtful; see the notes after them.", "structure": {"cell": {"a": 7.35, "b": 8.375, "c": 10.634, "beta": 93.59}, "sites": [["C", "4e", 0.1128, 0.1724, 0.3382], ["C", "4e", 0.1567, 0.0202, 0.3786], ["C", "4e", 0.1624, 0.1965, 0.9147], ["C", "4e", 0.2496, 0.5066, 0.996], ["C", "4e", 0.2574, 0.2208, 0.0315], ["C", "4e", 0.2855, 0.6715, 0.0369], ["C", "4e", 0.2988, 0.1256, 0.5715], ["C", "4e", 0.3763, 0.7026, 0.1647], ["H", "4e", 0.0399, 0.1925, 0.2479], ["H", "4e", 0.1162, 0.581, 0.8201], ["H", "4e", 0.1652, 0.5343, 0.4275], ["H", "4e", 0.2953, 0.1187, 0.0902], ["H", "4e", 0.2977, 0.6513, 0.2387], ["H", "4e", 0.3692, 0.1085, 0.6631], ["H", "4e", 0.3891, 0.6691, 0.6791], ["H", "4e", 0.5117, 0.6478, 0.1725], ["O", "4e", 0.1147, 0.0512, 0.872], ["O", "4e", 0.24, 0.7164, 0.4665]], "relaxed_in": "r²SCAN+rVV10", "starting_structure": "a measured one from the Crystallography Open Database"}, "values": {"host_band_gap_eV": 3.69, "stable_charges": [0], "transition_levels": [], "formation_energy_with_fermi_level_at_valence_band_top_eV": {"0": -0.12}, "formation_energy_with_fermi_level_in_mid_gap_eV": -0.12, "growth_for_these_energies": {"chemical_potentials_from_elements_at_0_K_eV": {"O": -2.56}, "in_equilibrium_with": ["the phases into which the crystal would decompose, in its place", "elemental C", "solid CH₄ from the Materials Project", "solid H₂O from the Materials Project"]}}, "ground_state": {"method": "r²SCAN+rVV10", "program": "our DFT code", "energy_above_hull_meV_per_atom": 169, "magnetic_order": "none"}, "notes_on_the_results": {"notes": ["Its formation energy is below zero at every Fermi level, so either the crystal takes up this defect in bulk, or a competing phase that would limit it isn't listed.", "Aligned by the mean electrostatic potential, HSE06's valence-band top lies 0.36 eV below r²SCAN+rVV10's, and its conduction-band bottom 0.40 eV above r²SCAN+rVV10's, whose gap is 2.93 eV with the supercell's settings. Unless it is said below, a deep level stays put while those edges move, so its depth changes by that edge's shift.", "The defect is neutral at every Fermi level, with no level in the gap.", "At a charge of 0, its nearest H (at first 0.99 Å away) moves about 0.4 Å inwards, and one C and one H have formed a bond of 1.09 Å.", "By these energies the crystal can't form from H₂ and O₂ at 1000 K and 1 bar (−0.71 eV for H and −1.10 eV for O), so, of the growths that its competing phases allow, the one that needs the least of those gases is taken, whether or not it is the best. These energies put the crystal 169 meV per atom above its competing phases of other formulas, so it is taken as level with them, which narrows the chemical potentials' range or fixes them.", "It didn't settle on every site, so a lower one may have been missed.", "No growth is in equilibrium with so unstable a crystal. Its own atoms' chemical potentials are on average 0.17 eV higher than those that are used, and one element's may be many times that, which would shift the formation energies, but not the levels.", "HSE06 often makes so wide a gap too narrow, by a few tenths of an eV or, in the widest, by over 2 eV, so levels may lie further from one edge or both than is given, and one just inside the true gap may be missed. The edges' error also passes into the formation energies of charged states, and of those with a shallow or localised carrier.", "The remaining notes are on the crystal's structure and ground state.", "Its volume ends 5% smaller than in the measured structure from which it began. The calculation leaves out thermal and zero-point expansion."]}, "run_times": {"this_property": ["Our DFT code, r²SCAN single point, 2 runs (72 atoms): 7 s (18 k-points) and 13 s (60 k-points) on 16 vCPUs (AMD EPYC).", "Our DFT code, r²SCAN single point with band energies, 3 runs (72 atoms): from 7 s (36 k-points, bands at 4 k-points) to 21 s (18 k-points, bands at 68 k-points) on 16 vCPUs (AMD EPYC), summing to 36 s.", "Our DFT code, HSE06 single point (72 atoms, 18 k-points): 1.9 min on 32 vCPUs (AMD EPYC).", "Our DFT code, r²SCAN DFPT Γ-point phonons, permittivity and Born charges with their ground state (72 atoms, 24 k-points, further k-points of its own for the field's response): 3.5 min on 16 vCPUs (AMD EPYC).", "pydefect, finite-size charge corrections, 6 runs: 2 to 3 s each on 4 vCPUs (AMD EPYC), summing to 15 s.", "Its runs, timed or not, include those on the perfect crystal, and any on an element, but not those behind its hull of competing phases."]}}